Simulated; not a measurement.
{"formula": "HgCr2Se4", "space_group": "Fd-3m", "property": "relaxed structure and ground state", "method": {"name": "r²SCANh", "program": "dft", "in_general": "The crystal is relaxed with density functional theory in a plane-wave PAW code, using r²SCANh, a hybrid of r²SCAN with a tenth of exact exchange, with spin. DFT starts from a learned potential's guess (PET-MAD or PET-OMat) where that lies near the starting structure, and from the starting structure too where the guess goes far. A few collinear magnetic orders are tried wherever a moment survives, and the relaxation keeps the starting symmetry unless such an order lowers it. All this is at 0 K, for perfectly ordered crystals, without zero-point energy, spin–orbit coupling, a Hubbard U or long-range dispersion forces. Here r²SCAN relaxes each crystal first and searches its magnetic orders. r²SCANh then relaxes it again on a coarser k-mesh, and its energy is corrected to the usual mesh by the change that r²SCAN shows between the two. That leaves an error of about 2 meV per atom in an insulator, and up to 20 in a metal. Where both functionals give a crystal no moments and a gap of over 0.15 eV, and r²SCAN shows that the coarser mesh displaces its structure, that is corrected in the same way."}, "caution": "Some of these results are doubtful; see the notes after them.", "structure": {"origin_choice": 2, "cell": {"a": 10.815}, "sites": [["Hg", "8a", 0.125, 0.125, 0.125], ["Cr", "16d", 0.5, 0.5, 0.5], ["Se", "32e", 0.2651, 0.2651, 0.2651]], "relaxed_in": "r²SCANh", "starting_structure": "a calculated one from the Materials Project", "before_relaxation": {"space_group": "Fd-3m", "origin_choice": 2, "cell": {"a": 10.838}, "sites": [["Hg", "8a", 0.125, 0.125, 0.125], ["Cr", "16d", 0.5, 0.5, 0.5], ["Se", "32e", 0.2655, 0.2655, 0.2655]]}}, "values": {"volume_Å3_per_atom": 22.59, "density_g_per_cm3": 6.52, "formation_energy_eV_per_atom": -0.771, "band_gap_eV": 0.54, "least_direct_gap_eV": 0.7, "magnetic_order": "ferromagnetic", "net_spin_moment_μB_per_formula_unit": 6.0, "largest_atomic_spin_moment_μB": 3.0}, "notes_on_the_results": {"notes": ["Relaxed HgCr₂Se₄: space group Fd-3m, 14 atoms in the primitive cell, 22.59 Å³ per atom, 6.52 g/cm³", "Neighbours: Hg has 4 Se at 2.62 Å [HgSe₄ tetrahedron]. Cr has 6 Se at 2.55 Å [CrSe₆ octahedron, angles 82 to 98°]. Se has 3 Cr at 2.55 Å and 1 Hg at 2.62 Å. The shortest Cr–Cr distance is 3.82 Å.", "Formation energy: −0.771 eV per atom, from bcc Hg (space group Im-3m; r²SCANh puts this form 12 meV per atom lower than α-Hg), antiferromagnetic bcc Cr (space group Im-3m) and trigonal Se (space group P3_121).", "Magnetism: ferromagnetic, with a net moment of 6.00 μB per formula unit (μ₀M = 0.442 T). The moments within atomic spheres, whose radii are about 0.4 of each atom's shortest bond and so grow with it, are Cr 3.00, Se −0.12 μB. r²SCAN searched the magnetic orders from six collinear starts, and its best with opposed spins was then relaxed in r²SCANh too. In r²SCANh that lies 16.6 meV per Cr above parallel spins. In r²SCAN itself, the best order with opposed spins lies 17.2 meV per Cr above parallel spins.", "r²SCAN had relaxed the crystal to 22.67 Å³ per atom.", "In our tests HSE06 gave gaps of over 1 eV to several magnetic chalcogenides of V to Ni that may really be metals. So this one's gap may be false too, and its energy and structure are less sure than usual.", "Band gap (r²SCANh): 0.54 eV, from the top of the valence bands at Γ in the majority spin to the bottom of the conduction bands at Γ in the other. The least direct gap within one spin is 0.70 eV, at Γ. On this structure r²SCAN has no gap."], "on_the_method": {"caveats": ["In our tests HSE06 gave gaps of over 1 eV to several magnetic chalcogenides of V to Ni that may really be metals. So this one's gap may be false too, and its energy and structure are less sure than usual."]}}, "run_times": {"this_calculation": ["r²SCAN single point, 6 runs: from 5 s (14 atoms, 5×5×5 k-mesh, light settings) to 2.1 min (28 atoms, 16 k-points, spin-polarised) on 4 vCPUs, summing to 4.1 min.", "r²SCAN single point, 9 runs (spin-polarised): from 8 s (14 atoms, 5×5×5 k-mesh, light settings) to 48 s (28 atoms, 196 k-points) on 16 vCPUs, summing to 3.2 min.", "r²SCAN relaxation, 2 runs (spin-polarised): 15 s (14 atoms, 5×5×5 k-mesh, 5 steps) and 1.8 min (28 atoms, 256 k-points, 4 steps) on 16 vCPUs.", "r²SCAN+U single point, 16 runs (14 atoms, spin-polarised): from 5 s (3×3×3 k-mesh) to 2.2 min (128 k-points) on 4 vCPUs, summing to 13 min.", "r²SCAN+U single point, 4 runs (28 atoms, spin-polarised): from 11 s (32 k-points, light settings) to 19 s (64 k-points) on 16 vCPUs, summing to 57 s.", "r²SCAN+U search for the lowest filling of the orbitals, 2 runs (14 atoms, 2×2×2 k-mesh, spin-polarised, light settings): 5 to 7 s each on 4 vCPUs (AMD EPYC).", "r²SCANh single point, 2 runs (14 atoms, spin-polarised): 32 s (32 k-points) and 46 s (4×4×4 k-mesh) on 16 vCPUs (AMD EPYC).", "r²SCANh single point (28 atoms, 16 k-points, spin-polarised): 41 s on 32 vCPUs (AMD EPYC).", "PBEsol+U single point, 18 runs (spin-polarised): from 6 s (14 atoms, 2×2×2 k-mesh) to 2.8 min (28 atoms, 4 k-points) on 4 vCPUs, summing to 15 min.", "PBEsol+U search for the lowest filling of the orbitals, 3 runs (spin-polarised, light settings): from 33 s (14 atoms, 2×2×2 k-mesh) to 86 s (28 atoms, 4 k-points) on 4 vCPUs, summing to 2.7 min.", "r²SCANh single point (14 atoms, 32 k-points, spin-polarised): 2.8 min on 16 vCPUs (Intel Xeon).", "r²SCANh single point, 2 runs (spin-polarised): 52 s (14 atoms, 4×4×4 k-mesh) and 3.6 min (28 atoms, 16 k-points) on 32 vCPUs (AMD EPYC).", "r²SCANh relaxation (14 atoms, 32 k-points, spin-polarised, 4 steps): 1.7 min on 16 vCPUs (AMD EPYC).", "r²SCANh relaxation (28 atoms, 16 k-points, spin-polarised, 4 steps): 2.8 min on 32 vCPUs (Intel Xeon).", "r²SCAN single point with band energies, 5 runs (14 atoms, 7×7×7 k-mesh, spin-polarised): from 10 s (bands at 2 k-points) to 47 s (bands at 109 k-points) on 16 vCPUs, summing to 1.8 min.", "r²SCANh single point with band energies, 2 runs (14 atoms, 4×4×4 k-mesh, spin-polarised): 74 s (bands at 2 k-points) and 89 s (bands at 1 k-point) on 16 vCPUs.", "r²SCANh single point with band energies (14 atoms, 4×4×4 k-mesh, bands at 1 k-point, spin-polarised): 66 s on 32 vCPUs (AMD EPYC).", "Together these used 12 vCPU-hours."]}}